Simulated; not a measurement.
{"formula": "Ba2SrB2S6", "space_group": "C2/m", "property": "large polarons", "method": {"name": "r²SCAN+rVV10, by Fröhlich's model and Feynman's solution of it, from the band masses, the Born charges and the vibrations at Γ, with the response to a field in r²SCAN", "program": "dft", "known_error": "In our tests on six simple semiconductors and halides, the electrons' coupling lay within 20% of the value that follows from measurements in five (listed by Devreese, arXiv:cond-mat/0004497) and was half of it in CuCl (whose measured phonon we took from memory), and holes, edges of d or f bands and compounds of Pb, Bi or Po weren't tested."}, "notes": ["Masses are in electron masses, at the polar phonons' energy from each band edge, and α is the Fröhlich coupling. The model leaves out short-range forces, which can trap a carrier whatever its α.", "Here k is in the reciprocal vectors of the cell that is given.", "The remaining notes are on the crystal's structure and ground state.", "The gap in r²SCAN+rVV10 is typically 20 to 30% too narrow, by our tests."], "caution": "Some of these results are doubtful; see the notes after them.", "values": {"electron_frohlich_coupling": 2.96, "electron_polaron_binding_meV": 79, "electron_polaron_mass_m_e": 1.5, "hole_frohlich_coupling": 3.3, "hole_polaron_binding_meV": 88, "hole_polaron_mass_m_e": 2.1, "mean_longitudinal_polar_phonon_meV": 26}, "structure": {"cell": {"a": 11.586, "b": 6.607, "c": 8.143, "beta": 118.77}, "sites": [["Ba", "4i", 0.2062, 0, 0.703], ["Sr", "2a", 0, 0, 0], ["B", "4i", 0.4599, 0, 0.2601], ["S", "4i", 0.2818, 0, 0.1521], ["S", "8j", 0.0513, 0.2636, 0.3135]], "relaxed_in": "r²SCAN+rVV10", "starting_structure": "a calculated one from the Alexandria database"}, "ground_state": {"method": "r²SCAN+rVV10", "program": "dft", "energy_above_hull_meV_per_atom": 43, "magnetic_order": "none"}, "notes_on_the_results": {"notes": ["ε∞ is 4.45 and ε₀ is 12.0, and 1/ε∞ − 1/ε₀, as a mean over directions, is 0.140. The longitudinal polar modes that screen most lie between 13 and 107 meV. One mean stands for them only roughly.", "Electrons, at Γ: the conductivity mass is 0.76, and α uses ⟨√m⟩² = 0.78. Summed over the polar modes, α is 2.96, and with a mean phonon of 26 meV the length √(ħ/2mω) is 13.8 Å. The polaron is bound by 79.4 meV, and its mass is 1.5.", "Holes, at a point near k = (0.13, 0, −0.22): the conductivity mass is 0.77, and α uses ⟨√m⟩² = 0.95. Summed over the polar modes, α is 3.30, and with a mean phonon of 26 meV the length √(ħ/2mω) is 12.5 Å. The polaron is bound by 88.1 meV, and its mass is 2.1. With the band's anisotropy, the coupling is taken to add to the polaron's mass as α = 4.22 would in a round band. By direction and band, the masses run from about 0.43 to 4.9 or more, so one mass stands for them only roughly. At Γ the valence bands are within 0.03 eV of this edge, which a parabola with that conductivity mass wouldn't be, so the holes' values are rough."]}, "run_times": {"this_property": ["r²SCAN+rVV10 finite-difference Γ-point phonons with their ground state (11 atoms, 60 k-points): 97 s on 16 vCPUs (Intel Xeon).", "r²SCAN DFPT permittivity and Born charges with their ground state (11 atoms, 60 k-points, further k-points of its own for the field's response): 13 s on 16 vCPUs (AMD EPYC).", "r²SCAN+rVV10 single point with band energies, 2 runs (11 atoms, 36 k-points): 10 s (bands at 105 k-points) and 21 s (bands at 196 k-points) on 16 vCPUs (Intel Xeon).", "r²SCAN+rVV10 single point with band energies (11 atoms, 36 k-points, bands at 5 k-points): 8 s on 4 vCPUs (Intel Xeon).", "Together these used 38 vCPU-minutes."]}}